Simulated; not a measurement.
{"formula": "Ca3AsBr3", "space_group": "Pm-3m", "property": "band gap", "method": {"name": "HSE06, without phonons or spin–orbit coupling, but for the values that name the coupling", "program": "dft", "known_error": "In our tests on 150 semiconductors to which it gave 1 to 4 eV, HSE06 missed the measured gap by 0.3 eV on average, and was up to about 1 eV too narrow in ionic ones."}, "notes": ["In our tests on 16 gaps under 4 eV, HSE06 with the coupling was 0.2 eV narrower than measured on average, and it can be 1 eV narrower in an ionic crystal."], "structure": {"cell": {"a": 5.889}, "sites": [["Ca", "3c", 0, 0.5, 0.5], ["As", "1b", 0.5, 0.5, 0.5], ["Br", "3d", 0.5, 0, 0]], "relaxed_in": "r²SCAN+rVV10", "starting_structure": "a calculated one from the Materials Project"}, "values": {"band_gap_eV": 2.49, "gap_type": "direct", "valence_top_at": "Γ", "conduction_bottom_at": "Γ", "least_direct_gap_eV": 2.49, "band_gap_with_spin_orbit_eV": 2.42}, "ground_state": {"method": "r²SCAN+rVV10", "program": "dft", "energy_above_hull_meV_per_atom": 0, "band_gap_eV": 1.95, "magnetic_order": "none"}, "notes_on_the_results": {"notes": ["The gap with spin–orbit coupling is HSE06's, less the 0.07 eV that the coupling takes from the gap in r²SCAN on this structure."]}, "run_times": {"this_property": ["HSE06 single point with band energies (7 atoms, 54 k-points, bands at 1 k-point): 15 s on 16 vCPUs (AMD EPYC).", "r²SCAN single point, 2 runs (7 atoms): 6 s (54 k-points) and 9 s (256 k-points) on 4 vCPUs (AMD EPYC).", "r²SCAN single point with band energies, 2 runs (7 atoms, 54 k-points): 6 s (bands at 2 k-points) and 7 s (bands at 19 k-points) on 4 vCPUs (AMD EPYC).", "r²SCAN+SOC single point with band energies (7 atoms, 54 k-points, with a search for the band edges over many further k-points): 7 s on 16 vCPUs (AMD EPYC).", "Together these used 7.7 vCPU-minutes.", "Of these, the runs added for a study of the band edges with spin–orbit coupling (methods run: r²SCAN, r²SCAN+SOC) used 3.7 vCPU-minutes.", "A calculation may also rest on runs that weren't added for it."]}}